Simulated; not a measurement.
{"formula": "ZrC", "space_group": "Fm-3m", "property": "vacancy", "of": {"defect": "C vacancy", "charge": 0}, "method": {"name": "r²SCAN supercell, relaxed in a fixed cell", "program": "dft", "known_error": "In 25 pure metals the vacancy's energy was 0.3 eV from the measured one on average and up to 1.1 eV off; no alloy or metallic compound was checked, and of magnetic compounds only two oxides, whose O vacancies were 0.3 and 0.9 eV too high."}, "notes": ["It is in a supercell of 54 atoms that repeats every 10.0 Å.", "In the compound the chemical potential of C is at most its element's, and wherever it is lower, the vacancy costs less by as much."], "structure": {"cell": {"a": 4.711}, "sites": [["Zr", "4a", 0, 0, 0], ["C", "4b", 0.5, 0.5, 0.5]], "relaxed_in": "r²SCAN", "starting_structure": "a measured one from the Crystallography Open Database"}, "values": {"formation_energy_with_its_atom_put_in_its_element_eV": 1.25, "the_same_with_no_atom_moved_eV": 1.88, "element_as": "graphite (space group P6_3/mmc)", "change_of_net_moment_muB": 0.0}, "ground_state": {"method": "r²SCAN", "program": "dft", "energy_above_hull_meV_per_atom": 0, "magnetic_order": "none"}, "notes_on_the_results": {"notes": ["Relaxing moves the nearest atoms: 6 Zr by 0.09 Å outwards on average.", "A learned potential (PET-OMat) gave DFT its first guess, and found no other low minimum by pushing the atoms around this vacancy."]}, "run_times": {"this_property": ["The learned potential PET-OMat, relaxations of a supercell with a vacancy (53 atoms, 1 defect position): 18 s on 16 vCPUs (Intel Xeon).", "r²SCAN relaxation in a fixed cell, 2 runs (3×3×3 k-mesh): 28 s (53 atoms, 4 steps) and 41 s (54 atoms, 3 steps) on 16 vCPUs (AMD EPYC).", "r²SCAN single point, 3 runs (53 atoms): from 12 s (6×6×6 k-mesh) to 41 s (3×3×3 k-mesh, spin-polarised) on 16 vCPUs (AMD EPYC), summing to 89 s.", "r²SCAN single point, 3 runs: from 1 s (2 atoms, 9×9×9 k-mesh) to 17 s (53 atoms, 3×3×3 k-mesh) on 4 vCPUs (AMD EPYC), summing to 20 s.", "Together these used 48 vCPU-minutes.", "Its runs, timed or not, include those on the perfect crystal, but not any shared ones behind its element's energy."]}}